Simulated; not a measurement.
{"material": "amorphous Sc₀.₈Y₀.₂O₁.₅ on GaN", "family": "amorphous insulators on GaN and silicon carbide", "design": {"channel": "GaN", "host": "Sc", "guest": "Y", "share": 0.2, "nitrogen": 0}, "what": "one cell of amorphous Sc₀.₈Y₀.₂O₁.₅", "formula": "Sc32Y8O60", "method": "Quenched from the melt with the learned potential PET-MAD, which also gave the vibrations, and relaxed with its cell in r²SCAN (our DFT code). The gap with vibrations is from one snapshot, so its difference from the gap at rest is noisy. A gap is at Γ. It passes over one filled level for every 20 anions, and up to as many empty ones that are spread over fewer than ten atoms. Our DFT code is version 0.2.0, and VASP is version 6.6.1, in our patched build r10. PET-MAD gives forces in two ways, as the gradient of its energy and by a quicker direct prediction, which needn't agree with it. This cell was quenched with the gradient, and the glasses in the method's own check against measurements with the direct forces. The optical permittivity is from r²SCAN in VASP.", "check_against_measurements": {"summary": "Barriers for holes were compared with 18 photoemission values from three groups, mostly of simple oxides on GaN. A change of insulator within one group's values was 0.63 eV off, against 1.03 eV for predicting no change, but among the metal oxides alone it was hardly better than predicting no change. Barriers for electrons failed the same check (1.6 eV off, no better than no change), and oxynitrides, the interface's own dipole and the other properties are unchecked.", "properties": {"barrier for holes": {"bar": "missed, with an error in a change of 0.63 eV, where 0.5 was allowed and predicting no change gives 1.03", "least_change_taken_as_resolved": "0.65 eV"}}, "failed": {"barrier for electrons": "an error in a change of 1.63 eV, against a bar of 0.50 and 1.60 for predicting no change"}}, "known_limit": "Against 12 measured cases on GaN and SiC, ten of this method's conduction edges were within about 0.8 eV, as often high as low. MgO's was about 3 eV too low, and that of an oxide of Al and Ti 1.5 eV too high. So a change in the barrier for electrons between insulators was no better than predicting none.", "caveats": ["By our own rule, a cell is partly crystallised if its cations' strongest Bragg peak is over half a perfect crystal's. Glassy ones have 0.15 to 0.4 of it, and some lie between.", "The hybrid's gaps of these glasses can miss those of real films by about 2 eV either way. Silica's is 9.9 eV against a measured 8.9 (Afanas'ev and Stesmans, 2000), and MgO's barriers on GaN are 2.3 eV for holes and 0.1 for electrons, against a measured 1.2 and 2.8 (Supardan and colleagues, 2019)."], "quench_ps": 13.8, "partly_crystallised": false, "density_g_cm3": 3.939, "optical_permittivity_zz": 4.044, "gap_ev": {"r2scan": 4.322, "hse06": 5.443, "dielectric_dependent_pbe0": 6.168, "dielectric_dependent_pbe0_with_vibrations": 5.9}, "cations": {"Sc": {"anions_around": 5.719, "median_bond_angstrom": 2.085}, "Y": {"anions_around": 6.75, "median_bond_angstrom": 2.339}}, "largest_force_left_ev_angstrom": 0.039, "structure_from_learned_potential": {"lattice_angstrom": [[10.956, 0.0, 0.0], [0.0, 10.956, 0.0], [0.0, 0.0, 10.956]], "sites_fractional": [["O", 0.6327, 0.9606, 0.8373], ["Sc", 0.9272, 0.2563, 0.2372], ["Sc", 0.6885, 0.0871, 0.2298], ["Sc", 0.3272, 0.5692, 0.3516], ["O", 0.253, 0.1659, 0.3911], ["O", 0.897, 0.4958, 0.4851], ["O", 0.0823, 0.057, 0.9644], ["Sc", 0.8862, 0.0989, 0.4982], ["Sc", 0.3665, 0.8218, 0.5017], ["Y", 0.5726, 0.7567, 0.823], ["O", 0.0814, 0.3571, 0.1776], ["O", 0.99, 0.1771, 0.6186], ["Sc", 0.1732, 0.4517, 0.8162], ["Sc", 0.0035, 0.3596, 0.5514], ["O", 0.6061, 0.1617, 0.083], ["O", 0.7415, 0.3736, 0.903], ["O", 0.0052, 0.2543, 0.4006], ["O", 0.3115, 0.9569, 0.3994], ["Sc", 0.3499, 0.6132, 0.6838], ["O", 0.2386, 0.8768, 0.6399], ["Sc", 0.0623, 0.5961, 0.4128], ["Sc", 0.6551, 0.3019, 0.4327], ["O", 0.6048, 0.9308, 0.2056], ["O", 0.1722, 0.0947, 0.7457], ["O", 0.8403, 0.1262, 0.1224], ["Y", 0.4026, 0.5592, 0.9769], ["O", 0.3829, 0.1443, 0.6167], ["Y", 0.5026, 0.0005, 0.0121], ["O", 0.1716, 0.6073, 0.7097], ["Sc", 0.9771, 0.987, 0.1018], ["O", 0.5267, 0.9665, 0.5224], ["O", 0.6343, 0.4691, 0.3773], ["Sc", 0.1834, 0.32, 0.3315], ["O", 0.7668, 0.9988, 0.6008], ["O", 0.57, 0.8029, 0.0224], ["O", 0.7824, 0.185, 0.3625], ["O", 0.3664, 0.6502, 0.1519], ["Sc", 0.6642, 0.8488, 0.5513], ["O", 0.6768, 0.6591, 0.1947], ["O", 0.2192, 0.6966, 0.4693], ["O", 0.1562, 0.5964, 0.2474], ["Y", 0.5862, 0.0943, 0.6876], ["Sc", 0.9653, 0.8388, 0.3475], ["O", 0.9386, 0.6576, 0.2751], ["Y", 0.5848, 0.4006, 0.7695], ["O", 0.1461, 0.44, 0.4662], ["Sc", 0.4484, 0.2841, 0.181], ["O", 0.3762, 0.7129, 0.8448], ["O", 0.9581, 0.2813, 0.9656], ["Sc", 0.9748, 0.713, 0.9082], ["O", 0.099, 0.8847, 0.226], ["O", 0.5063, 0.4154, 0.0762], ["Sc", 0.9133, 0.449, 0.8797], ["O", 0.6468, 0.2663, 0.6049], ["O", 0.3652, 0.0196, 0.8777], ["O", 0.0871, 0.5219, 0.9592], ["O", 0.3441, 0.8987, 0.1472], ["O", 0.8713, 0.5871, 0.0136], ["O", 0.5388, 0.195, 0.3301], ["Sc", 0.3363, 0.1802, 0.7981], ["O", 0.9173, 0.5987, 0.7692], ["O", 0.9695, 0.7272, 0.5118], ["O", 0.587, 0.5712, 0.9015], ["O", 0.0075, 0.8471, 0.7701], ["O", 0.5167, 0.2195, 0.8254], ["Sc", 0.7774, 0.2018, 0.9661], ["Sc", 0.4892, 0.7777, 0.2014], ["Sc", 0.2331, 0.0299, 0.2432], ["Sc", 0.2111, 0.7578, 0.147], ["O", 0.1261, 0.7803, 0.9917], ["Sc", 0.7388, 0.8126, 0.117], ["Y", 0.688, 0.4996, 0.0648], ["O", 0.8594, 0.8567, 0.9769], ["Sc", 0.784, 0.5705, 0.3308], ["O", 0.4576, 0.7129, 0.3728], ["Sc", 0.8231, 0.93, 0.7904], ["O", 0.3674, 0.4625, 0.7927], ["O", 0.011, 0.9752, 0.4627], ["Sc", 0.0069, 0.5247, 0.1391], ["Y", 0.1713, 0.059, 0.5542], ["O", 0.8464, 0.1078, 0.8298], ["Sc", 0.4235, 0.1014, 0.4458], ["O", 0.4008, 0.5243, 0.5252], ["O", 0.7433, 0.7788, 0.7044], ["O", 0.4991, 0.7404, 0.6205], ["O", 0.6651, 0.532, 0.6416], ["O", 0.7226, 0.7027, 0.459], ["O", 0.3097, 0.1705, 0.1324], ["Sc", 0.5631, 0.5932, 0.4995], ["O", 0.0704, 0.1203, 0.1971], ["O", 0.2133, 0.2854, 0.8931], ["O", 0.846, 0.9144, 0.2366], ["Sc", 0.1004, 0.7559, 0.6321], ["Sc", 0.0217, 0.1832, 0.8079], ["Sc", 0.8232, 0.625, 0.6174], ["O", 0.3444, 0.3967, 0.2851], ["Y", 0.1988, 0.9187, 0.8522], ["O", 0.8409, 0.427, 0.2056], ["O", 0.0247, 0.3717, 0.742], ["Sc", 0.1392, 0.2223, 0.0505]]}, "structure_after_r2scan": {"lattice_angstrom": [[10.828, 0.168, 0.223], [0.168, 11.132, 0.243], [0.223, 0.243, 10.887]], "sites_fractional": [["O", 0.6353, 0.9727, 0.8309], ["Sc", 0.9264, 0.257, 0.2378], ["Sc", 0.6841, 0.0879, 0.2473], ["Sc", 0.3408, 0.5623, 0.3282], ["O", 0.2459, 0.1553, 0.3918], ["O", 0.8979, 0.5007, 0.491], ["O", 0.0867, 0.0473, 0.9744], ["Sc", 0.8987, 0.1064, 0.4976], ["Sc", 0.348, 0.7881, 0.4763], ["Y", 0.5593, 0.7777, 0.8287], ["O", 0.0908, 0.3412, 0.1727], ["O", 0.008, 0.1684, 0.6194], ["Sc", 0.1903, 0.4305, 0.7995], ["Sc", 0.0032, 0.3566, 0.5527], ["O", 0.6117, 0.179, 0.0848], ["O", 0.7461, 0.3843, 0.9001], ["O", 0.0013, 0.2605, 0.4011], ["O", 0.3239, 0.9484, 0.3986], ["Sc", 0.3442, 0.6383, 0.6948], ["O", 0.2309, 0.8232, 0.6299], ["Sc", 0.0673, 0.5914, 0.4126], ["Sc", 0.6503, 0.312, 0.4266], ["O", 0.5775, 0.9537, 0.1997], ["O", 0.1769, 0.0546, 0.7485], ["O", 0.8364, 0.1308, 0.1326], ["Y", 0.3839, 0.5639, 0.9826], ["O", 0.3923, 0.12, 0.6096], ["Y", 0.5176, 0.0295, 0.9982], ["O", 0.1747, 0.5875, 0.6963], ["Sc", 0.9666, 0.9927, 0.112], ["O", 0.5838, 0.0082, 0.4839], ["O", 0.6345, 0.4839, 0.3822], ["Sc", 0.1863, 0.3187, 0.3324], ["O", 0.7829, 0.0067, 0.613], ["O", 0.565, 0.8221, 0.0252], ["O", 0.7815, 0.1908, 0.3683], ["O", 0.36, 0.6544, 0.1557], ["Sc", 0.6672, 0.8585, 0.5503], ["O", 0.6975, 0.6609, 0.1876], ["O", 0.2141, 0.7085, 0.3819], ["O", 0.1585, 0.5525, 0.2403], ["Y", 0.5993, 0.1076, 0.6711], ["Sc", 0.9494, 0.838, 0.3625], ["O", 0.9528, 0.6667, 0.2793], ["Y", 0.5798, 0.404, 0.7796], ["O", 0.1504, 0.4324, 0.472], ["Sc", 0.454, 0.2794, 0.1684], ["O", 0.3574, 0.7272, 0.8548], ["O", 0.9625, 0.2785, 0.9695], ["Sc", 0.9519, 0.7243, 0.9302], ["O", 0.0755, 0.8892, 0.231], ["O", 0.5038, 0.4215, 0.067], ["Sc", 0.9263, 0.4485, 0.8757], ["O", 0.6427, 0.2874, 0.6051], ["O", 0.3728, 0.9923, 0.8808], ["O", 0.1163, 0.4861, 0.9534], ["O", 0.3047, 0.8917, 0.1436], ["O", 0.8843, 0.5705, 0.0093], ["O", 0.5391, 0.2093, 0.3261], ["Sc", 0.3363, 0.1438, 0.7878], ["O", 0.9307, 0.6148, 0.7685], ["O", 0.9763, 0.7227, 0.5207], ["O", 0.5779, 0.5929, 0.9089], ["O", 0.0047, 0.8508, 0.7932], ["O", 0.5089, 0.2075, 0.8263], ["Sc", 0.7852, 0.2122, 0.9719], ["Sc", 0.4598, 0.8032, 0.1878], ["Sc", 0.2212, 0.025, 0.2467], ["Sc", 0.1822, 0.7445, 0.1819], ["O", 0.1089, 0.7449, 0.0141], ["Sc", 0.7218, 0.8295, 0.1362], ["Y", 0.6855, 0.5127, 0.06], ["O", 0.848, 0.8652, 0.9987], ["Sc", 0.7952, 0.5725, 0.3255], ["O", 0.4749, 0.7166, 0.353], ["Sc", 0.8212, 0.9402, 0.7891], ["O", 0.377, 0.4762, 0.7961], ["O", 0.0147, 0.9744, 0.4597], ["Sc", 0.0266, 0.5074, 0.1277], ["Y", 0.1769, 0.0286, 0.5568], ["O", 0.8532, 0.11, 0.8405], ["Sc", 0.4294, 0.0937, 0.4324], ["O", 0.3851, 0.5792, 0.5221], ["O", 0.742, 0.785, 0.7099], ["O", 0.503, 0.77, 0.6102], ["O", 0.6536, 0.5436, 0.6493], ["O", 0.7313, 0.7125, 0.4609], ["O", 0.3161, 0.1636, 0.1272], ["Sc", 0.5661, 0.6121, 0.4965], ["O", 0.065, 0.119, 0.1982], ["O", 0.2105, 0.2554, 0.8674], ["O", 0.8191, 0.9245, 0.2617], ["Sc", 0.0693, 0.7333, 0.6685], ["Sc", 0.0336, 0.1711, 0.8074], ["Sc", 0.8168, 0.6272, 0.6219], ["O", 0.3546, 0.3879, 0.2876], ["Y", 0.2042, 0.8936, 0.8809], ["O", 0.8492, 0.4304, 0.2121], ["O", 0.0264, 0.3659, 0.7383], ["Sc", 0.1434, 0.2144, 0.0457]]}, "run_times": ["r²SCAN and HSE06 on the channel's crystal in our DFT code (4 atoms): 11 s on 16 vCPUs (Intel Xeon).", "melt and quench of the insulator on the channel with PET-MAD, 10 runs (287 atoms): 608 to 1,584 s each on 16 vCPUs (AMD EPYC, Intel Xeon).", "r²SCAN relaxation of the stack in our DFT code, 10 runs (377 atoms): 322 to 886 s each on 16 vCPUs (AMD EPYC, Intel Xeon).", "melt, quench and vibrations of the glass with PET-MAD, on its energy's gradient, 6 runs (100 atoms): 3,482 to 4,461 s each on 4 vCPUs (AMD EPYC).", "r²SCAN relaxation of the glass in our DFT code, 6 runs (100 atoms): 92 to 617 s each on 16 vCPUs (AMD EPYC, Intel Xeon).", "levels of the glass in our DFT code, once with HSE06 and twice with dielectric-dependent PBE0, 6 runs (100 atoms): 216 to 330 s each on 16 vCPUs (AMD EPYC, Intel Xeon)."]}